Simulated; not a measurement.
{"formula": "Dy2SiO4Se", "space_group": "Pbcm", "property": "electronic permittivity and Born charges", "method": {"name": "HSE06 perturbation theory, with the ions held, on the structure from r²SCAN", "program": "our DFT code", "known_error": "In our tests of HSE06 on 19 crystals without moments, the electronic permittivity was typically 2% from the measured one, and at worst 35% too low, but no tested crystal had 4f in the core."}, "notes": ["The indices and the reflectance, at normal incidence, hold well below the gap and above the vibrations, and the polarisability is by Clausius and Mossotti's relation. A single permittivity is a mean over directions, and the single index and the reflectance follow from the mean electronic permittivity. The principal indices are listed lowest first, and the birefringence is their spread.", "Tensors have x along a and y in the plane of a and b, and a Born tensor is that of the atom at its site's listed position, with a row for each direction of the field. An element's sites are numbered in the structure's order.", "The structure's stability wasn't tested in HSE06.", "The remaining notes are on the crystal's structure and ground state.", "Dy is calculated as trivalent, with its 4f electrons held in the core, so their moment and levels are left out. Its PAW file is pslibrary's, regenerated with an added f projector that was set by agreement with VASP.", "The gap in r²SCAN is usually too narrow, but the 4f levels that are left out, above all Pr's and Tb's, can really lie inside a wide gap, and make the real one narrower still."], "caution": "Some of these results are doubtful; see the notes after them.", "structure": {"cell": {"a": 5.998, "b": 6.927, "c": 10.76}, "sites": [["Dy", "4c", 0.1079, 0.25, 0], ["Dy", "4d", 0.3687, 0.5292, 0.25], ["Si", "4c", 0.6124, 0.25, 0], ["O", "8e", 0.2245, 0.5691, 0.032], ["O", "8e", 0.4458, 0.2398, 0.6204], ["Se", "4d", 0.076, 0.8752, 0.25]], "relaxed_in": "r²SCAN", "starting_structure": "a calculated one from the Materials Project"}, "values": {"electronic_permittivity": 4.61, "refractive_index": 2.15, "principal_refractive_indices": [2.139, 2.144, 2.159], "birefringence": 0.021, "reflectance_below_the_gap": 0.133, "electronic_polarisability_Å3_per_formula_unit": 14.6, "electronic_permittivity_tensor": [[4.6, 0, 0], [0, 4.66, 0], [0, 0, 4.57]], "born_charges_e": [{"site": "Dy1", "mean": 4.04, "tensor": [[3.8, 0, 0], [0, 4.09, -0.01], [0, 0.22, 4.23]]}, {"site": "Dy2", "mean": 3.97, "tensor": [[4.22, -0.23, 0], [-0.12, 4.09, 0], [0, 0, 3.59]]}, {"site": "Si", "mean": 3.39, "tensor": [[3.76, 0, 0], [0, 2.76, -0.05], [0, -0.2, 3.65]]}, {"site": "O1", "mean": -2.32, "tensor": [[-2.13, -0.24, -0.06], [-0.32, -2.53, 0.21], [-0.07, 0.15, -2.3]]}, {"site": "O2", "mean": -2.32, "tensor": [[-2.64, -0.33, 0.05], [-0.21, -1.91, 0.12], [-0.01, 0.06, -2.4]]}, {"site": "Se", "mean": -2.13, "tensor": [[-2.25, 0.35, 0], [0.4, -2.06, 0], [0, 0, -2.09]]}]}, "ground_state": {"method": "r²SCAN", "program": "our DFT code", "energy_above_hull_meV_per_atom": 0, "magnetic_order_without_4f_moments": "none"}, "notes_on_the_results": {"notes": ["The field's k-mesh was a little too coarse. So HSE06's response is corrected by two thirds of the change that r²SCAN shows from that mesh to a converged one, since HSE06's electronic permittivity changed by about that share in our tests. Uncorrected, the mean electronic permittivity is 4.55."]}, "run_times": {"this_property": ["Our DFT code, HSE06 single point (32 atoms, 8 k-points): 99 s on 16 vCPUs (AMD EPYC).", "Our DFT code, HSE06 DFPT permittivity and Born charges with their ground state (32 atoms, 8 k-points): 17 min on 16 vCPUs (AMD EPYC).", "Our DFT code, r²SCAN DFPT permittivity and Born charges with their ground state, 2 runs (32 atoms): 93 s (8 k-points) and 5.0 min (24 k-points, 192-point k-mesh for the field's response in a reduced basis) on 16 vCPUs (AMD EPYC).", "Together these used 6.8 vCPU-hours."]}}